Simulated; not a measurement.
{"formula": "Na6Po2O", "space_group": "P-3m1", "property": "orbital make-up of the electronic states", "method": {"name": "r²SCAN, with Löwdin's projections of the states", "program": "our DFT code", "known_error": "In our tests on 61 crystals, our DFT code and VASP agreed within 0.05 eV on a centre and 1 point on a share nine times in ten, but another choice of orbitals often changes a share by 10 to 60% of itself, and typically moves a centre by 0.1 eV, or by 0.3 for an early metal's d and 0.7 for a metal's p."}, "notes": ["Our DFT code projects the states on free atoms' orbitals, made orthogonal by Löwdin's method, and our own script averages over energy, so counts and shares are approximate.", "A shell's centre is the mean energy of the middle 80% of its filled states, over all its element's atoms, and its marks are the means around their 10% and 90% points. Its count includes its share of the bonds, so a formally empty shell has one too.", "What a shell has below the lowest energy that is counted, as in the 2s bands of N, O and F, is left out, so its count can be short.", "Energies are from the valence-band top, and states are counted down to −12 eV. A shell may have gaps between its marks, so its centre is a mean and needn't be a level. Weight in a distant band can pull a mark far out, and the centre too.", "The shares of the highest filled and the lowest empty state are means over any states that are degenerate with them. Those within 0.3 eV can differ, since a flatter band nearby can outweigh that state.", "These states are calculated without spin–orbit coupling, which would split Po 6p.", "The remaining notes are on the crystal's structure and ground state.", "Nearly all the compounds of Po from which the hull is built are copies of like elements' compounds, so a missing competing phase is likelier than usual.", "Without spin–orbit coupling, the gap in r²SCAN of a compound of Pb, Bi or Po can be far wider than the real one, as it is in PbTe and Bi₂Te₃.", "With spin–orbit coupling a gap in r²SCAN is usually too narrow, so it needn't be nearer the real one than the gap without."], "caution": "Some of these results are doubtful; see the notes after them.", "values": {"filled_shells": {"Po 6p": {"electrons_per_atom": 5.2, "centre_eV": -1.13, "lower_mark_eV": -2.2, "upper_mark_eV": -0.3}, "O 2p": {"electrons_per_atom": 5.4, "centre_eV": -1.01, "lower_mark_eV": -1.7, "upper_mark_eV": -0.4}}, "shares_within_0.3_eV_of_the_valence_band_top_percent": {"Po 6p": 79, "O 2p": 18, "the rest": 2}, "shares_within_0.3_eV_of_the_conduction_band_bottom_percent": {"Po 6p": 7, "O 2p": 2, "the rest": 91}, "shares_of_the_highest_filled_state_percent": {"Po 6p": 88, "O 2p": 11, "the rest": 1}, "shares_of_the_lowest_empty_state_percent": {"the rest": 100}}, "structure": {"cell": {"a": 6.908, "c": 5.37}, "sites": [["Na", "6i", 0.164, 0.836, 0.2152], ["Po", "2d", "1/3", "2/3", 0.7185], ["O", "1a", 0, 0, 0]], "relaxed_in": "r²SCAN", "starting_structure": "a guess, made by putting other elements into another crystal's structure, with its cell estimated from like compounds, by learned potentials and a fit to DFT's volumes"}, "ground_state": {"method": "r²SCAN", "program": "our DFT code", "energy_above_hull_meV_per_atom": 13, "magnetic_order": "none"}, "notes_on_the_results": {"notes": ["The rest of the states lies in shells that aren't named, such as most elements' outer s, or in no orbital, as between the atoms. At the conduction-band bottom it is so large that the named shells are a poor description. Most metals' empty p shells aren't projected on, so their neighbours' counts and shares take in part of that weight."]}, "run_times": {"this_property": ["Our DFT code, r²SCAN single point with density of states (9 atoms, 5×5×5 k-mesh, 1,100-point k-mesh for the density of states): 12 s on 16 vCPUs (Intel Xeon)."]}}